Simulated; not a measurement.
{"formula": "VFeCu", "space_group": "Cmcm", "property": "magnetocrystalline anisotropy and orbital moments", "method": {"name": "r²SCAN with spin–orbit coupling, in the projected form, by second variation, summed by tetrahedra", "program": "dft", "known_error": "On 20 ferromagnetic metals in our tests, given their measured structures and orders, it had the measured easy direction for 16 and the anisotropy constant within a factor of two for 10, but another order can reverse its sign. r²SCAN has no unique form for spins that can tilt. On 60 random magnets with small cells, in the DFT code but with smearing, older PAW data and coarser k-meshes, the spin–orbit part in its multicollinear form, which we trust less, differed from the projected form's by a median of 21%, and had the other sign for 6. In the projected form, second variation came within 10% of self-consistent runs for 56 of the 58 of those that had both."}, "notes": ["The anisotropy is for 0 K, and includes the dipolar energy. We haven't tested the orbital moments against measurements.", "The remaining notes are on the crystal's structure and ground state.", "r²SCAN puts the magnetic metals Cr, Fe and Co too low in energy beside many of their compounds, so one that has been made can seem unstable, most of all where that element is among its competing phases.", "r²SCAN can give a metal moments that are too large, or that the real one lacks, and can choose the wrong order.", "r²SCAN's large moments on V made several metals' volumes over 5% too large in our tests."], "caution": "Some of these results are doubtful; see the notes after them.", "structure": {"cell": {"a": 3.041, "b": 12.246, "c": 3.975}, "sites": [["V", "4c", 0, 0.085, 0.25], ["Fe", "4c", 0, 0.4203, 0.25], ["Cu", "4c", 0, 0.756, 0.25]], "relaxed_in": "r²SCAN", "starting_structure": "a calculated one from the Alexandria database"}, "values": {"anisotropy_constant_MJ_per_m3": 0.034, "anisotropy_energy_meV_per_magnetic_atom": 0.004, "easy_axis": "b", "hard_axis": "c", "direction_is_clear_of_the_k_point_error": true, "spin_magnetisation_T": 0.15, "orbital_moments_μB": {"spins along b": {"V": -0.024, "Fe": 0.044}, "spins along a": {"V": -0.025, "Fe": 0.045}}}, "ground_state": {"method": "r²SCAN", "program": "dft", "energy_above_hull_meV_per_atom": 128, "magnetic_order": "ferrimagnetic"}, "notes_on_the_results": {"notes": ["In the calculated order, spins are opposed in all of the Fe–V pairs at 2.50 Å and in all at 2.53 Å. The real crystal's pattern can be another.", "Spin–orbit coupling is added to the collinear state by second variation. In r²SCAN the spin moments within atomic spheres are V −1.52, Fe 2.43, Cu −0.06 μB. The magnetic atoms are taken to be those of V and Fe.", "The easiest direction is b. Spins along a cost 0.0040 meV per magnetic atom more, and along c, the hardest, 0.0504. The barrier between the first two is K = 0.034 MJ/m³, to within about 0.016 from the k-points and how they are summed.", "In meV per magnetic atom, the energy along a less that along b is made of −0.0070 from spin–orbit coupling in second variation with smearing, +0.0013 from removing the smearing and +0.0097 from the dipolar fields between the atoms (without a sample's shape). Half the change in each element's spin–orbit energy is V −0.0133, Fe +0.0194, Cu −0.0130. That splits what two elements cause together equally between them, and would add up to the first part if second order were exact.", "Orbital moments are means over a site's atoms, projected on orthogonalised (Löwdin) atomic orbitals, in second variation, and positive where parallel to the atom's spin.", "The anisotropy field 2|K|/M would be 0.59 T and the hardness 1.43, but no field, magnetic hardness or energy product is given as a value where μ₀M is under 0.2 T.", "The elements' parts nearly cancel, so second variation may be far off a self-consistent result.", "The dipolar part is summed over the spin density of the run without spin–orbit coupling. It leaves out each atom's field on itself, taking an atom to be all the points that lie nearest to it. With touching spheres as the atoms, it would be +0.0107 meV per magnetic atom, in place of +0.0097.", "In its projected form, r²SCAN sees the spin density only along the direction that is being tested, so a tilt of the spins away from that direction has no exchange field.", "The finest k-mesh has 4,608 points. The directions' energies are summed on it by tetrahedra, which have no smearing but converge more slowly with the k-mesh. The density, the spin and orbital moments and the elements' shares have a Gaussian smearing of 0.1 eV. The PAW data and the cutoff, of 561 eV, are the defaults of the DFT code.", "The remaining notes are on the crystal's structure and ground state.", "The crystal's relaxation began in space group C2/m with 6 atoms in the primitive cell, and ended within 0.03 Å of the higher symmetry of space group Cmcm."]}, "run_times": {"this_property": ["r²SCAN single point (6 atoms, 576 k-points, spin-polarised): 21 s on 4 vCPUs (Intel Xeon).", "NumPy and SciPy, dipolar sum over the spin density: 2 s on 4 vCPUs (Intel Xeon).", "r²SCAN single point with force-theorem magnetic anisotropy, continued from the converged state (6 atoms, 576 k-points, 4,608-point k-mesh for the non-self-consistent bands, spin-polarised): 3.2 min on 4 vCPUs (Intel Xeon).", "Together these used 14 vCPU-minutes."]}}